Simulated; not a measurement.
{"series": "Responses to fields and strains: Al0.75Sc0.25N with n Ca on cation sites and n Hf on cation sites, in a cell of 48 formula units, stress-free", "what_changes": "the number n", "about": "These values are gathered from the members' own records, and the series may have further members that aren't given here. A pair of members is compared in the methods that have both. The methods disagree on it if two put it in opposite orders, each by more than any stated margin, and it's otherwise too close to tell if one is within that margin. Signs are counted likewise. A percentage is null where the mean size is within the margin. Agreement between methods doesn't show that they're right.", "quantities": [{"quantity": "the wurtzite phase's static permittivity along c", "methods_and_checks": ["DFT, for one domain at 0 K, from structures that the learned potential PET-MAD proposed. Each functional has its own relaxations. Against measurements, the static permittivity of stress-free cells in r²SCAN+rVV10 had errors of −35 to +15% (9 values) in AlN and its alloys."], "members": [{"member": "n = 0 (Al36Sc12N48)", "r²SCAN+rVV10": 11.97, "r²SCAN": 11.98, "PBEsol": 12.8, "LDA": 12.58, "HSE06": 11.86}, {"member": "n = 1 (Al34Sc12HfCaN48)", "r²SCAN+rVV10": 12.33, "r²SCAN": 12.36, "PBEsol": 13.21, "LDA": 12.99, "HSE06": 12.22}, {"member": "n = 2 (Al32Sc12Hf2Ca2N48)", "r²SCAN+rVV10": 12.87, "r²SCAN": 12.9, "PBEsol": 13.82, "LDA": 13.59, "HSE06": 12.76}, {"member": "n = 4 (Al28Sc12Hf4Ca4N48)", "r²SCAN+rVV10": 14.21, "r²SCAN": 14.18, "PBEsol": 15.48, "LDA": 15.39, "HSE06": 14.13}], "agreement": {"margin": 0.05, "all methods": {"on_each_member's_sign": {"agree": 4, "disagree": 0}, "on_each_pair's_order": {"agree": 6, "disagree": 0}}, "r²SCAN against r²SCAN+rVV10": {"on_each_member's_sign": {"agree": 4, "disagree": 0}, "on_each_pair's_order": {"agree": 6, "disagree": 0}, "mean_difference": 0.01, "mean_absolute_difference_as_percent_of_the_mean_size": 0.2, "mean_absolute_difference_in_changes_between_members_as_percent_of_their_mean_size": 2.8}, "PBEsol against r²SCAN+rVV10": {"on_each_member's_sign": {"agree": 4, "disagree": 0}, "on_each_pair's_order": {"agree": 6, "disagree": 0}, "mean_difference": 0.983, "mean_absolute_difference_as_percent_of_the_mean_size": 7.6, "mean_absolute_difference_in_changes_between_members_as_percent_of_their_mean_size": 19.1}, "LDA against r²SCAN+rVV10": {"on_each_member's_sign": {"agree": 4, "disagree": 0}, "on_each_pair's_order": {"agree": 6, "disagree": 0}, "mean_difference": 0.792, "mean_absolute_difference_as_percent_of_the_mean_size": 6.2, "mean_absolute_difference_in_changes_between_members_as_percent_of_their_mean_size": 24.4}, "HSE06 against r²SCAN+rVV10": {"on_each_member's_sign": {"agree": 4, "disagree": 0}, "on_each_pair's_order": {"agree": 6, "disagree": 0}, "mean_difference": -0.103, "mean_absolute_difference_as_percent_of_the_mean_size": 0.8, "mean_absolute_difference_in_changes_between_members_as_percent_of_their_mean_size": 1.2}}}, {"quantity": "the wurtzite phase's e33, in C/m²", "methods_and_checks": ["DFT, for one domain at 0 K, from structures that the learned potential PET-MAD proposed. Each functional has its own relaxations. Against measurements, the constants e of stress-free cells in r²SCAN+rVV10 had errors of −13 to +24% (14 values) in AlN and its alloys."], "members": [{"member": "n = 0 (Al36Sc12N48)", "r²SCAN+rVV10": 2.25, "r²SCAN": 2.17, "PBEsol": 2.36, "LDA": 2.49, "HSE06": 2.27}, {"member": "n = 1 (Al34Sc12HfCaN48)", "r²SCAN+rVV10": 2.23, "r²SCAN": 2.16, "PBEsol": 2.36, "LDA": 2.48, "HSE06": 2.25}, {"member": "n = 2 (Al32Sc12Hf2Ca2N48)", "r²SCAN+rVV10": 2.3, "r²SCAN": 2.22, "PBEsol": 2.45, "LDA": 2.57, "HSE06": 2.31}, {"member": "n = 4 (Al28Sc12Hf4Ca4N48)", "r²SCAN+rVV10": 2.62, "r²SCAN": 2.52, "PBEsol": 2.85, "LDA": 3.04, "HSE06": 2.64}], "agreement": {"margin": 0.015, "all methods": {"on_each_member's_sign": {"agree": 4, "disagree": 0}, "on_each_pair's_order": {"agree": 5, "disagree": 0, "too_close_to_tell": 1}}, "r²SCAN against r²SCAN+rVV10": {"on_each_member's_sign": {"agree": 4, "disagree": 0}, "on_each_pair's_order": {"agree": 5, "disagree": 0, "too_close_to_tell": 1}, "mean_difference": -0.0825, "mean_absolute_difference_as_percent_of_the_mean_size": 3.5, "mean_absolute_difference_in_changes_between_members_as_percent_of_their_mean_size": 7.4}, "PBEsol against r²SCAN+rVV10": {"on_each_member's_sign": {"agree": 4, "disagree": 0}, "on_each_pair's_order": {"agree": 5, "disagree": 0, "too_close_to_tell": 1}, "mean_difference": 0.155, "mean_absolute_difference_as_percent_of_the_mean_size": 6.6, "mean_absolute_difference_in_changes_between_members_as_percent_of_their_mean_size": 31.1}, "LDA against r²SCAN+rVV10": {"on_each_member's_sign": {"agree": 4, "disagree": 0}, "on_each_pair's_order": {"agree": 5, "disagree": 0, "too_close_to_tell": 1}, "mean_difference": 0.295, "mean_absolute_difference_as_percent_of_the_mean_size": 12.6, "mean_absolute_difference_in_changes_between_members_as_percent_of_their_mean_size": 45.9}, "HSE06 against r²SCAN+rVV10": {"on_each_member's_sign": {"agree": 4, "disagree": 0}, "on_each_pair's_order": {"agree": 6, "disagree": 0}, "mean_difference": 0.0175, "mean_absolute_difference_as_percent_of_the_mean_size": 0.7, "mean_absolute_difference_in_changes_between_members_as_percent_of_their_mean_size": 2.5}}}, {"quantity": "the wurtzite phase's d33 with its plane clamped, in pm/V", "methods_and_checks": ["DFT, for one domain at 0 K, from structures that the learned potential PET-MAD proposed. Each functional has its own relaxations. Against measurements, the constants d of stress-free cells in r²SCAN+rVV10 had errors of −22 to +28% (9 values) in AlN and its alloys."], "members": [{"member": "n = 0 (Al36Sc12N48)", "r²SCAN+rVV10": 9.06, "r²SCAN": 8.66, "PBEsol": 10.55, "LDA": 10.84, "HSE06": 9.2}, {"member": "n = 1 (Al34Sc12HfCaN48)", "r²SCAN+rVV10": 9.21, "r²SCAN": 8.87, "PBEsol": 10.87, "LDA": 11.13, "HSE06": 9.38}, {"member": "n = 2 (Al32Sc12Hf2Ca2N48)", "r²SCAN+rVV10": 10.1, "r²SCAN": 9.71, "PBEsol": 12.08, "LDA": 12.33, "HSE06": 10.28}, {"member": "n = 4 (Al28Sc12Hf4Ca4N48)", "r²SCAN+rVV10": 13.74, "r²SCAN": 13.07, "PBEsol": 17.24, "LDA": 18.16, "HSE06": 14.04}], "agreement": {"margin": 0.05, "all methods": {"on_each_member's_sign": {"agree": 4, "disagree": 0}, "on_each_pair's_order": {"agree": 6, "disagree": 0}}, "r²SCAN against r²SCAN+rVV10": {"on_each_member's_sign": {"agree": 4, "disagree": 0}, "on_each_pair's_order": {"agree": 6, "disagree": 0}, "mean_difference": -0.45, "mean_absolute_difference_as_percent_of_the_mean_size": 4.3, "mean_absolute_difference_in_changes_between_members_as_percent_of_their_mean_size": 6.7}, "PBEsol against r²SCAN+rVV10": {"on_each_member's_sign": {"agree": 4, "disagree": 0}, "on_each_pair's_order": {"agree": 6, "disagree": 0}, "mean_difference": 2.16, "mean_absolute_difference_as_percent_of_the_mean_size": 20.5, "mean_absolute_difference_in_changes_between_members_as_percent_of_their_mean_size": 42.5}, "LDA against r²SCAN+rVV10": {"on_each_member's_sign": {"agree": 4, "disagree": 0}, "on_each_pair's_order": {"agree": 6, "disagree": 0}, "mean_difference": 2.59, "mean_absolute_difference_as_percent_of_the_mean_size": 24.6, "mean_absolute_difference_in_changes_between_members_as_percent_of_their_mean_size": 55.1}, "HSE06 against r²SCAN+rVV10": {"on_each_member's_sign": {"agree": 4, "disagree": 0}, "on_each_pair's_order": {"agree": 6, "disagree": 0}, "mean_difference": 0.197, "mean_absolute_difference_as_percent_of_the_mean_size": 1.9, "mean_absolute_difference_in_changes_between_members_as_percent_of_their_mean_size": 3.3}}}, {"quantity": "the wurtzite phase's thickness coupling kt², in %", "methods_and_checks": ["DFT, for one domain at 0 K, from structures that the learned potential PET-MAD proposed. Each functional has its own relaxations. Against measurements, the coupling of stress-free cells in r²SCAN+rVV10 had errors of −4 to +94% (7 values) in AlN and its alloys."], "members": [{"member": "n = 0 (Al36Sc12N48)", "r²SCAN+rVV10": 16.1, "r²SCAN": 15.0, "PBEsol": 18.0, "LDA": 19.5, "HSE06": 16.6}, {"member": "n = 1 (Al34Sc12HfCaN48)", "r²SCAN+rVV10": 15.8, "r²SCAN": 14.9, "PBEsol": 18.0, "LDA": 19.4, "HSE06": 16.3}, {"member": "n = 2 (Al32Sc12Hf2Ca2N48)", "r²SCAN+rVV10": 16.9, "r²SCAN": 15.9, "PBEsol": 19.5, "LDA": 20.9, "HSE06": 17.4}, {"member": "n = 4 (Al28Sc12Hf4Ca4N48)", "r²SCAN+rVV10": 22.3, "r²SCAN": 20.8, "PBEsol": 26.4, "LDA": 28.9, "HSE06": 22.8}], "agreement": {"margin": 0.15, "all methods": {"on_each_member's_sign": {"agree": 4, "disagree": 0}, "on_each_pair's_order": {"agree": 5, "disagree": 0, "too_close_to_tell": 1}}, "r²SCAN against r²SCAN+rVV10": {"on_each_member's_sign": {"agree": 4, "disagree": 0}, "on_each_pair's_order": {"agree": 5, "disagree": 0, "too_close_to_tell": 1}, "mean_difference": -1.12, "mean_absolute_difference_as_percent_of_the_mean_size": 6.3, "mean_absolute_difference_in_changes_between_members_as_percent_of_their_mean_size": 9.4}, "PBEsol against r²SCAN+rVV10": {"on_each_member's_sign": {"agree": 4, "disagree": 0}, "on_each_pair's_order": {"agree": 5, "disagree": 0, "too_close_to_tell": 1}, "mean_difference": 2.7, "mean_absolute_difference_as_percent_of_the_mean_size": 15.2, "mean_absolute_difference_in_changes_between_members_as_percent_of_their_mean_size": 34.5}, "LDA against r²SCAN+rVV10": {"on_each_member's_sign": {"agree": 4, "disagree": 0}, "on_each_pair's_order": {"agree": 5, "disagree": 0, "too_close_to_tell": 1}, "mean_difference": 4.4, "mean_absolute_difference_as_percent_of_the_mean_size": 24.8, "mean_absolute_difference_in_changes_between_members_as_percent_of_their_mean_size": 49.3}, "HSE06 against r²SCAN+rVV10": {"on_each_member's_sign": {"agree": 4, "disagree": 0}, "on_each_pair's_order": {"agree": 6, "disagree": 0}, "mean_difference": 0.5, "mean_absolute_difference_as_percent_of_the_mean_size": 2.8, "mean_absolute_difference_in_changes_between_members_as_percent_of_their_mean_size": 0.0}}}, {"quantity": "the wurtzite phase's C33, in GPa", "methods_and_checks": ["DFT, for one domain at 0 K, from structures that the learned potential PET-MAD proposed. Each functional has its own relaxations. Against measurements, the stiffness of stress-free cells in r²SCAN+rVV10 had errors of −16 to +14% (19 values) in AlN and its alloys."], "members": [{"member": "n = 0 (Al36Sc12N48)", "r²SCAN+rVV10": 248.0, "r²SCAN": 251.0, "PBEsol": 224.0, "LDA": 230.0, "HSE06": 246.0}, {"member": "n = 1 (Al34Sc12HfCaN48)", "r²SCAN+rVV10": 242.0, "r²SCAN": 243.0, "PBEsol": 217.0, "LDA": 223.0, "HSE06": 240.0}, {"member": "n = 2 (Al32Sc12Hf2Ca2N48)", "r²SCAN+rVV10": 228.0, "r²SCAN": 229.0, "PBEsol": 203.0, "LDA": 209.0, "HSE06": 225.0}, {"member": "n = 4 (Al28Sc12Hf4Ca4N48)", "r²SCAN+rVV10": 191.0, "r²SCAN": 193.0, "PBEsol": 165.0, "LDA": 168.0, "HSE06": 188.0}], "agreement": {"margin": 1.5, "all methods": {"on_each_member's_sign": {"agree": 4, "disagree": 0}, "on_each_pair's_order": {"agree": 6, "disagree": 0}}, "r²SCAN against r²SCAN+rVV10": {"on_each_member's_sign": {"agree": 4, "disagree": 0}, "on_each_pair's_order": {"agree": 6, "disagree": 0}, "mean_difference": 1.75, "mean_absolute_difference_as_percent_of_the_mean_size": 0.8, "mean_absolute_difference_in_changes_between_members_as_percent_of_their_mean_size": 3.8}, "PBEsol against r²SCAN+rVV10": {"on_each_member's_sign": {"agree": 4, "disagree": 0}, "on_each_pair's_order": {"agree": 6, "disagree": 0}, "mean_difference": -25.0, "mean_absolute_difference_as_percent_of_the_mean_size": 11.0, "mean_absolute_difference_in_changes_between_members_as_percent_of_their_mean_size": 3.2}, "LDA against r²SCAN+rVV10": {"on_each_member's_sign": {"agree": 4, "disagree": 0}, "on_each_pair's_order": {"agree": 6, "disagree": 0}, "mean_difference": -19.8, "mean_absolute_difference_as_percent_of_the_mean_size": 8.7, "mean_absolute_difference_in_changes_between_members_as_percent_of_their_mean_size": 8.1}, "HSE06 against r²SCAN+rVV10": {"on_each_member's_sign": {"agree": 4, "disagree": 0}, "on_each_pair's_order": {"agree": 6, "disagree": 0}, "mean_difference": -2.5, "mean_absolute_difference_as_percent_of_the_mean_size": 1.1, "mean_absolute_difference_in_changes_between_members_as_percent_of_their_mean_size": 2.2}}}]}